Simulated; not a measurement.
{"formula": "Hf3ZrO8", "space_group": "P1", "property": "refractive index and optical absorption", "method": {"name": "r²SCAN by independent particles, moved to HSE06's gap, without excitons, local fields, phonons or spin–orbit coupling", "program": "dft", "known_error": "In our tests on 54 crystals with direct gaps over 1.2 eV, it missed the refractive index measured below the gap by 3% on average, while Abbe numbers were about a quarter too high, and absorption near the edge was often only half the measured."}, "notes": ["Coordinates of k are in the reciprocal axes of the conventional cell.", "The remaining notes are on the crystal's structure and ground state.", "The gap in r²SCAN is typically 20 to 30% too narrow, by our tests."], "structure": {"cell": {"a": 5.041, "b": 5.069, "c": 5.256, "alpha": 90.09, "beta": 90.01, "gamma": 90.15}, "sites": [["Hf", "1a", 0, 0, 0], ["Hf", "1a", 0, 0.5007, 0.4353], ["Hf", "1a", 0.5346, 0.5004, 0.9356], ["Zr", "1a", 0.5329, 0.0008, 0.4989], ["O", "1a", 0.1954, 0.1417, 0.3358], ["O", "1a", 0.2008, 0.6429, 0.1035], ["O", "1a", 0.3369, 0.1406, 0.8374], ["O", "1a", 0.3373, 0.6371, 0.6027], ["O", "1a", 0.7301, 0.2514, 0.1981], ["O", "1a", 0.7312, 0.7498, 0.2353], ["O", "1a", 0.8069, 0.2504, 0.7001], ["O", "1a", 0.8076, 0.7491, 0.7367]], "relaxed_in": "r²SCAN", "starting_structure": "an ordered model of a disordered alloy, made by putting other elements into a structure from the Materials Project or the Crystallography Open Database and relaxing it with the learned potential PET-OMat"}, "values": {"refractive_index_at_long_wavelengths": 2.11, "electronic_permittivity": 4.43, "refractive_index_at_589_nm": 2.14, "refractive_index_at_589_nm_by_polarisation": {"along c": 2.12, "nearly perpendicular to the ac plane": 2.13, "at 3° from a": 2.17}, "birefringence_at_long_wavelengths": 0.052, "birefringence_at_589_nm": 0.056, "abbe_number": 47, "onset_of_direct_absorption_at_1_per_μm_eV": 6.13, "onset_above_band_gap_eV": 0.35, "onset_of_direct_absorption_at_10_per_μm_eV": 6.4, "direct_absorption_at_589_nm_per_μm": 0, "efficiency_of_an_ideal_solar_cell_0.5_μm_thick_by_direct_absorption_percent": 0.0}, "ground_state": {"method": "r²SCAN", "program": "dft", "energy_above_hull_meV_per_atom": 20, "magnetic_order": "none"}, "notes_on_the_results": {"notes": ["Every transition is moved up by 1.15 eV, which makes the least direct gap 6.05 eV, as in HSE06. The band gap in HSE06 is 5.78 eV, and without phonons nothing is absorbed between the two.", "The transition across r²SCAN's least direct gap, at a point near k = (0.49, 0.01, −0.06), is weak: its Kane energy 2|p|²/m is 0.03 eV, as a mean over polarisations. The first transition at that point whose mean Kane energy is 1 eV or more lies 1.18 eV higher.", "Some polarisation reaches 1 per μm at 6.11 eV, and at 6.23 eV all of them do, a spread of 0.13 eV. The first polarisation lies nearly perpendicular to the bc plane and the last at 23° from b, 89° apart.", "Up to 13 eV, the mean ε₂, smoothed, has peaks of 6.6 at 9.2 eV and 7.0 at 10.8 eV.", "The onsets share the error of HSE06's gap. In our tests on crystals other than halides to which it gave 4 to 6 eV, HSE06 missed 14 measured band gaps by 0.4 eV on average, nearly always too narrow, and 28 edges of absorption by as much, either way."]}, "run_times": {"this_property": ["HSE06 single point with band energies (12 atoms, 36 k-points, bands at 7 k-points): 25 s on 16 vCPUs (AMD EPYC).", "r²SCAN single point with independent-particle optics, 2 runs (12 atoms, 128 k-points): 41 s (1 k-point for the optics, 42 empty bands) and 7.9 min (52 empty bands) on 4 vCPUs (AMD EPYC).", "Together these used 41 vCPU-minutes."]}}